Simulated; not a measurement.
{"title": "CF₄ breaking the Si–N back bond of (*N)₂SiF₂, on amorphous Si₃N₄ with 4.3 F and 4.3 NH per nm² (after 1 HF), at site 1", "sort": "cleavage of a back bond", "process": "chemical etching, by neutral molecules or atoms in a vacuum, with no ions, light or solvent", "equation": "(*N)₂SiF₂ + CF₄(g) → (*N)SiF₃ + *N(CF₃)", "notation": "A star marks an atom that is bound to the rest of the solid, a dot a dangling bond, and (g) one molecule or atom in the gas.", "surface": "amorphous Si₃N₄ with 4.3 F and 4.3 NH per nm². The surface had already been through (*N)₃SiF + HF(g) → (*N)₂SiF₂ + *NH. Each earlier step gave the lowest such product that a search found, whatever its barrier. The values are those of this slab's site 1 alone, and a glass's other sites can differ widely, even with the same formula.", "molecules": ["CF₄, carbon tetrafluoride"], "series": [{"series": "A molecule breaks one of a surface atom's bonds (the proton's relay: none; the surface: amorphous Si₃N₄ with 4.3 F and 4.3 NH per nm²; the site: 1; the bond: to *N (a back bond); the atom's end groups: F₂; the atom's bonds to the solid: 2; the earlier steps: 1 × HF)", "what_changes": "the etchant", "here": "CF₄"}, {"series": "A molecule breaks one of a surface atom's bonds (the etchant: CF₄; the proton's relay: none; the atom's end groups: F₂; the atom's bonds to the solid: 2; the earlier steps: 1 × HF; the kind of bond: one to the solid)", "what_changes": "the surface and its site", "here": "amorphous Si₃N₄ with 4.3 F and 4.3 NH per nm²; site 1; (*N)₂SiF₂; bond to *N (a back bond)"}, {"series": "A molecule breaks one of a surface atom's bonds (the etchant: CF₄; the proton's relay: none; the surface: amorphous Si₃N₄ with 4.3 F and 4.3 NH per nm²; the site: 1; the atom's end groups at first: F; the kind of bond: one to the solid; the earlier steps' gas: HF)", "what_changes": "the number of earlier steps on that atom", "here": "1, (*N)₂SiF₂, bond to *N (a back bond)"}], "method": {"slab": "The slab was cut from a glass that learned NEP potentials quenched from the melt, and that r²SCAN+rVV10 relaxed to zero stress. Its lower part is held, and the cut bonds there are capped with H. The learned PET-MAD-S 1.6 annealed both the glass and the slab's top, and r²SCAN+rVV10 then chose among several forms. For this record DFT relaxed all but the 39 held atoms of the slab's 97 (Si₃₁N₄₁H₁₉F₆), in a periodic cell of 10.73 by 10.87 Å at 87° (1.16 nm²) that is 25 Å high. The cell's sides and the held atoms' places were set beforehand, with our DFT code, another plane-wave PAW code.", "dft": "Plane-wave PAW DFT in VASP 6.6.1, with a cutoff of 500 eV, the Γ point alone, Gaussian smearing of 0.01 eV and a dipole correction. Each gas is one molecule in a box, at the same cutoff. The PAW datasets are VASP's C_GW_new, F_GW_new, H_GW, N_GW_new and Si, whose projectors are applied in real space on slabs. Structures were converged on r²SCAN+rVV10's own forces, to 0.03 eV/Å unless a doubt says otherwise, by our optimiser, in which a learned potential only chooses the next point. Each energy is then a single point from a fresh start, with its total moment held at a whole number. Where a closed shell on a slab had orbitals that polarise easily, or a narrow gap, a start with opposed moments was tried too, and a triplet if that won, if the gap was narrow or, in r²SCAN+rVV10, if one atom had filled and empty levels close together. A molecule with a small gap was tried at other total moments. Other methods began from r²SCAN+rVV10's moments, and on a slab kept an open shell's total. The lowest state is given, and that search can miss a lower one. The values in HSE06-D3(BJ), rev-vdW-DF2 and RPBE are such single points on r²SCAN+rVV10's structures, and not those methods' own minima or saddles. RPBE has no dispersion term, so can put a state that dispersion binds, as it does a large adsorbed molecule, far too high. Short launches in RPBE start each run, seed its spins, and print the charges of r²SCAN+rVV10's orbitals, which they then hold still. Their energies and forces, of which VASP can warn, aren't used. HSE06's exact exchange is on VASP's coarser grid (PRECFOCK = Fast), which by an estimate puts about 1% of such cases off by 0.02 to 0.05 eV, or over 10% of a small value.", "search": "Paths were searched with the potential PET-MAD (PET-MAD-S 1.6, learned from r²SCAN without spin), with D3(BJ) added. From 2 choices of reacting atoms it relaxed 97 poses with the bonds half made, tried to climb from 4 of them to saddles, and drove the bonds from 10 other starts, and found 10 paths, repeats included. 3 of the lowest paths were then tried in DFT. The record gives one that runs downhill from the gas if there is one, and otherwise the lowest, preferring those without side reactions. Each saddle has a negative curvature in DFT, and was followed down on both sides. A lower path, or another reaction altogether, may exist. Any barrier between the gas and the path's start wasn't searched for in DFT. Beside those counts, a second search from 23 new starts, with another learned potential, offered DFT no further path. The lowest product was also sought by a second search, from new starts.", "zero_point_terms": "They are harmonic, from the vibrations of 12 atoms at and around the reacting bonds, with all the others held. DFT's are from central differences of 0.03 Å, which soften the turning of an X–H, so that a free H₂'s or HF's reads up to about 200i cm⁻¹. "}, "known_errors": ["Where 17 saddles from the same search were set against experiments, mostly for small molecules on silicon and metals, r²SCAN+rVV10's energy from the gas was off by 0.38 eV on average (70% of their mean size), and too low in 16. Against seven measured activation energies of eliminations from silanes, halodisilanes and germanes in the gas, r²SCAN+rVV10 with zero-point terms was off by 0.18 eV on average (8%), and missed our mark on the changes between like reactions (0.28 eV off, or about 100% of their mean size). On those molecules ωB97M-V (7%) and CCSD(T) (5%) met our marks. The highest step of one atom's removal didn't predict the measured activation energies of eight whole etches of Si and SiO₂, and missed our mark. Three of those, all by halogens or their atoms, had a stage for which no path to a stable product was found, and the other five were off by 0.8 eV on average (about 80%). These checks, and any counts of repeated searches, are from calculations in our DFT code, another code. The quickest 26 of 28 steps that were searched afresh in both codes had the same sort of outcome, though in one a search found only a part of the path. Their r²SCAN+rVV10 barriers and other energies differed by a mean 0.018 eV (under 2%), and by at most 0.05 eV but for two reaction energies (0.13 and 0.28 eV), whose searches probably found different products. The other 2 weren't compared.", "In a random 44 steps with a whole barrier, a harder search from another seed moved that by a mean 0.04 eV (3%), and lowered no highest saddle by over 0.05 eV, but in two it found only a barrier 0.3 or 0.5 eV (5 or 48%) higher. Of eight with a partial or stray path, it lowered one by 1.05 eV (75% of those barriers' mean). Of 11 with no barrier, it gave a saddle in one. ", "Energies are electronic ones, extrapolated to no smearing, with no zero-point, thermal or entropy terms and no spin–orbit coupling. They hold for this slab and coverage, and the slab's size wasn't varied for this case.", "A surface that earlier steps prepared may not be in its lowest form. "], "doubts": ["This is one patch of 1.2 nm² of one glass, whose sites differ from each other and from other patches'. Its top has tetrahedra that share an edge, which may be unusually reactive."], "reacting_bonds": {"mechanism_searched": "The reacting Si atom gains F, and the N atom from which it parts gains CF₃.", "site_and_mechanism": "directly", "bonds_to_form": ["Si71–F99", "N70–C98"], "bonds_to_break": ["F99–C98", "Si71–N70"]}, "outcome": "One saddle was found on the path.", "values": [{"quantity": "barrier", "definition": "The energy of the saddle less that of the adsorbed complex. The path itself starts 0.06 eV above the latter, and no barrier between those two was calculated.", "eV": {"r²SCAN+rVV10": 3.52, "HSE06-D3(BJ)": 4.0, "rev-vdW-DF2": 3.31, "RPBE": 3.75}, "agreement": "The slab's 3 methods with dispersion span 0.69 eV, or 20% of r²SCAN+rVV10's value.", "zero_point_term_to_add_eV": {"r²SCAN+rVV10": -0.04}}, {"quantity": "saddle's energy from the gas", "definition": "The energy of the saddle less that of the reactants apart. It's negative where the saddle lies below the gas's level.", "eV": {"r²SCAN+rVV10": 3.19, "HSE06-D3(BJ)": 3.75, "rev-vdW-DF2": 3.04, "RPBE": 3.9}, "agreement": "The slab's 3 methods with dispersion agree on the sign, and span 0.71 eV, or 22% of r²SCAN+rVV10's value. RPBE, without dispersion, has the same sign as r²SCAN+rVV10.", "zero_point_term_to_add_eV": {"r²SCAN+rVV10": -0.03}}, {"quantity": "reverse barrier", "definition": "The energy of the saddle less that of the path's end.", "eV": {"r²SCAN+rVV10": 4.14, "HSE06-D3(BJ)": 4.44, "rev-vdW-DF2": 3.81, "RPBE": 3.97}, "agreement": "The slab's 3 methods with dispersion span 0.63 eV, or 15% of r²SCAN+rVV10's value.", "zero_point_term_to_add_eV": {"r²SCAN+rVV10": -0.06}}, {"quantity": "largest rise", "definition": "Each method's own largest rise from one state to a later one, between the reactants and the products, among the states that it calculated. In r²SCAN+rVV10 it's from the adsorbed complex to the saddle.", "eV": {"r²SCAN+rVV10": 3.52, "HSE06-D3(BJ)": 4.0, "rev-vdW-DF2": 3.31, "RPBE": 3.9}, "agreement": "The slab's 3 methods with dispersion span 0.69 eV, or 20% of r²SCAN+rVV10's value.", "zero_point_term_to_add_eV": {"r²SCAN+rVV10": -0.04}}, {"quantity": "adsorption energy", "definition": "The energy of the adsorbed complex less that of the reactants apart. It's negative where the gas binds, before it reacts. Only places near the reacting sites were searched.", "eV": {"r²SCAN+rVV10": -0.33, "HSE06-D3(BJ)": -0.24, "rev-vdW-DF2": -0.27, "RPBE": 0.15}, "agreement": "The slab's 3 methods with dispersion agree on the sign, and span 0.09 eV, or 27% of r²SCAN+rVV10's value. RPBE, without dispersion, has the opposite sign to r²SCAN+rVV10.", "zero_point_term_to_add_eV": {"r²SCAN+rVV10": 0.01}}, {"quantity": "reaction energy", "definition": "The energy of the path's end less that of the reactants apart. It's negative where the step releases energy. The product is the minimum in which this path ends, and may not be the lowest.", "eV": {"r²SCAN+rVV10": -0.95, "HSE06-D3(BJ)": -0.69, "rev-vdW-DF2": -0.77, "RPBE": -0.07}, "agreement": "The slab's 3 methods with dispersion agree on the sign, and span 0.26 eV, or 27% of r²SCAN+rVV10's value. RPBE, without dispersion, has the same sign as r²SCAN+rVV10.", "zero_point_term_to_add_eV": {"r²SCAN+rVV10": 0.03}}], "rate_constants": {"about": "log₁₀ of rates in s⁻¹ over one saddle at one site, by harmonic transition-state theory. Each takes its method's energies, and r²SCAN+rVV10's quantum vibrations of the atoms that the zero-point terms cover, with those under 50 cm⁻¹ raised to that. The spread is that of the methods with dispersion. It isn't the whole error, since tunnelling, other paths, anharmonic motion and the other atoms' entropy are left out. None is given where a barrier is too low for the theory, or from a molecule that the method binds by under 3kT. They haven't been checked against measurements, and aren't rates of growth or etching.", "tables": [{"of": "From the gas over the saddle. It's for a free site and an ideal gas at 1 Torr, and holds while adsorbed molecules mostly desorb again. None is given where they would mostly fill the site.", "rates": [{"celsius": 25, "log10_per_second": {"r²SCAN+rVV10": -52.4, "HSE06-D3(BJ)": -62.0, "rev-vdW-DF2": -49.9, "RPBE": -64.4}, "spread_in_decades": 12.1}, {"celsius": 250, "log10_per_second": {"r²SCAN+rVV10": -29.1, "HSE06-D3(BJ)": -34.5, "rev-vdW-DF2": -27.7, "RPBE": -35.9}, "spread_in_decades": 6.8}, {"celsius": 600, "log10_per_second": {"r²SCAN+rVV10": -16.5, "HSE06-D3(BJ)": -19.7, "rev-vdW-DF2": -15.6, "RPBE": -20.6}, "spread_in_decades": 4.1}]}, {"of": "From the adsorbed complex over the saddle. The molecule can desorb instead, so this doesn't rank gases by how readily they react.", "rates": [{"celsius": 25, "log10_per_second": {"r²SCAN+rVV10": -47.4, "HSE06-D3(BJ)": -55.5, "rev-vdW-DF2": -43.9, "RPBE": null}, "spread_in_decades": 11.6}, {"celsius": 250, "log10_per_second": {"r²SCAN+rVV10": -22.1, "HSE06-D3(BJ)": -26.8, "rev-vdW-DF2": -20.2, "RPBE": null}, "spread_in_decades": 6.6}, {"celsius": 600, "log10_per_second": {"r²SCAN+rVV10": -8.7, "HSE06-D3(BJ)": -11.4, "rev-vdW-DF2": -7.5, "RPBE": null}, "spread_in_decades": 3.9}]}, {"of": "Backwards from the path's end over the saddle.", "rates": [{"celsius": 25, "log10_per_second": {"r²SCAN+rVV10": -56.5, "HSE06-D3(BJ)": -61.6, "rev-vdW-DF2": -51.0, "RPBE": -53.6}, "spread_in_decades": 10.6}, {"celsius": 250, "log10_per_second": {"r²SCAN+rVV10": -26.7, "HSE06-D3(BJ)": -29.7, "rev-vdW-DF2": -23.6, "RPBE": -25.1}, "spread_in_decades": 6.1}, {"celsius": 600, "log10_per_second": {"r²SCAN+rVV10": -10.9, "HSE06-D3(BJ)": -12.6, "rev-vdW-DF2": -9.0, "RPBE": -9.9}, "spread_in_decades": 3.6}]}]}, "notes": ["A separate search over sites and conformers found no product of this equation alone that lies more than 0.05 eV below this path's."], "states": {"about": "All of these are r²SCAN+rVV10's, unless a key names another method. An atom's number is its place in the cell, and a bonded neighbour is any atom within about 1.3 times the sum of the covalent radii, which at a saddle can be a mere contact. Energies count from the surface before the step, with any arriving gas far away. An imaginary wavenumber is from DFT's curvature along a direction that the optimiser's model gave, so its size is roughly a lower limit. Stiff vibrations are the harmonic ones above 1300 cm⁻¹, of the atoms around the reacting bonds alone. A slab's gap and edges are those of the whole thin slab at its k-points, surface states and underside included, so they aren't the material's own. Where a molecule has no bound empty level, its LUMO is a state of its box. The dipole is the whole cell's, and is positive where its positive end is on top. Bader's charges are from VASP's smooth valence density, in basins that critic2 found, and in tests lay up to 0.23 e from those of our DFT code (about 6% of Si's, and 10% of H's). ", "in_order": [{"state": "the surface before the step", "is": "a minimum", "lengths_Å": {"Si71–N70": 1.72}, "bonded_neighbours_Å": {"N70": "Si71 1.72, Si69 1.74, Si60 1.77", "Si71": "F95 1.58, F96 1.58, N70 1.72, N66 1.74"}, "bader_charges_e": {"N70": -2.31, "Si71": 3.19}, "gap_eV": {"r²SCAN+rVV10": 4.18, "HSE06-D3(BJ)": 5.04}, "band_edges_from_the_vacuum_eV": {"r²SCAN+rVV10": {"highest_filled": -6.28, "lowest_empty": -2.1}, "HSE06-D3(BJ)": {"highest_filled": -6.97, "lowest_empty": -1.93}}, "dipole_e_Å": -0.65}, {"state": "the arriving gas", "is": "a molecule of CF₄", "lengths_Å": {"F99–C98": 1.32}, "bonded_neighbours_Å": {"C98": "F101 1.32, F102 1.32, F99 1.32, F100 1.32", "F99": "C98 1.32"}, "bader_charges_e": {"C98": 2.64, "F99": -0.66}, "homo_lumo_gap_eV": {"r²SCAN+rVV10": 10.78, "HSE06-D3(BJ)": 11.86}}, {"state": "the adsorbed complex", "is": "a minimum off the path, the lowest that was found with the gas whole, which may lie at another site", "energy_eV": -0.33, "lengths_Å": {"F99–C98": 1.33, "F99–H88": 2.42, "F102–H86": 2.54}, "bonded_neighbours_Å": {"H86": "N54 1.02", "H88": "N67 1.02", "C98": "F100 1.32, F101 1.32, F102 1.33, F99 1.33", "F99": "C98 1.33", "F102": "C98 1.33"}, "bader_charges_e": {"H86": 0.49, "H88": 0.49, "C98": 2.63, "F99": -0.67, "F102": -0.67, "sum over the atoms from the gas": -0.02}, "gap_eV": {"r²SCAN+rVV10": 4.18, "HSE06-D3(BJ)": 5.04}, "dipole_e_Å": -0.61}, {"state": "the path's start", "is": "a minimum", "energy_eV": -0.27, "lengths_Å": {"Si71–F99": 3.51, "N70–C98": 3.4, "F99–C98": 1.32, "Si71–N70": 1.72}}, {"state": "the saddle", "is": "a saddle", "energy_eV": 3.19, "lengths_Å": {"Si71–F99": 1.77, "N70–C98": 2.29, "F99–C98": 1.99, "Si71–N70": 1.85}, "angles_deg": {"C98–F99–Si71": 107, "N70–Si71–F99": 81, "F99–C98–N70": 66, "Si71–N70–C98": 93}, "imaginary_wavenumber_per_cm": 293, "stiff_vibrations_per_cm": [1336], "bonded_neighbours_Å": {"N70": "Si69 1.78, Si60 1.81, Si71 1.85", "Si71": "F95 1.60, F96 1.61, F99 1.77, N66 1.84, N70 1.85", "C98": "F102 1.29, F100 1.30, F101 1.32", "F99": "Si71 1.77"}, "bader_charges_e": {"N70": -2.07, "Si71": 3.22, "C98": 2.32, "F99": -0.73, "sum over the atoms from the gas": -0.34}, "gap_eV": {"r²SCAN+rVV10": 1.02, "HSE06-D3(BJ)": 1.91}, "dipole_e_Å": -0.49}, {"state": "the path's end", "is": "a minimum", "energy_eV": -0.95, "lengths_Å": {"Si71–F99": 1.57, "N70–C98": 1.4, "F99–C98": 2.78, "Si71–N70": 3.6}, "bonded_neighbours_Å": {"N70": "C98 1.40, Si69 1.74, Si60 1.78", "Si71": "F99 1.57, F96 1.57, F95 1.58, N66 1.72", "C98": "F100 1.34, F102 1.36, F101 1.37, N70 1.40", "F99": "Si71 1.57"}, "bader_charges_e": {"N70": -1.86, "Si71": 3.24, "C98": 2.25, "F99": -0.83, "sum over the atoms from the gas": -0.57}, "gap_eV": {"r²SCAN+rVV10": 4.26, "HSE06-D3(BJ)": 5.06}, "dipole_e_Å": -0.84}]}, "structures": {"about": "Positions in Å of the reacting groups and the atoms that hold them, with the vacuum along +z. The minima and saddles are r²SCAN+rVV10's. The slab is periodic in its plane, so two bonded atoms may be printed a cell apart.", "the path's start": "Si60 4.50 10.65 12.21; N66 2.90 13.51 12.64; Si69 2.20 9.43 12.91; N70 3.23 10.74 13.43; Si71 2.82 12.34 13.92; F95 3.87 12.76 15.02; F96 1.41 12.38 14.63; C98 4.27 9.24 16.31; F99 3.30 10.09 16.57; F100 4.64 8.63 17.42; F101 3.84 8.33 15.43; F102 5.31 9.89 15.79", "the saddle": "Si60 4.54 10.67 12.19; N66 2.87 13.45 12.60; Si69 2.22 9.42 12.87; N70 3.26 10.74 13.47; Si71 2.81 12.41 14.11; F95 4.10 13.10 14.78; F96 1.31 12.91 14.45; C98 3.92 9.98 15.53; F99 2.63 11.49 15.61; F100 3.54 9.82 16.76; F101 3.92 8.78 14.98; F102 5.05 10.60 15.44", "the path's end": "Si60 4.52 10.62 12.24; N66 2.99 13.79 12.77; Si69 2.20 9.28 12.91; N70 3.33 10.42 13.56; Si71 3.35 13.90 14.44; F95 4.07 15.26 14.81; F96 2.08 13.70 15.33; C98 3.74 10.12 14.87; F99 4.40 12.82 14.86; F100 3.03 10.74 15.81; F101 3.62 8.78 15.14; F102 5.05 10.40 15.08"}, "run_times": ["search for the lowest product with the learned potential PET-MAD and D3(BJ), 2 runs (97 to 102 atoms): 396 to 463 s each on 16 vCPUs (AMD EPYC).", "r²SCAN+rVV10 relaxation in VASP, with the learned potential PET-MAD choosing the steps, 2 runs (95 to 97 atoms): 328 to 342 s each on 16 vCPUs (AMD EPYC).", "r²SCAN+rVV10 single point in VASP, after a rough start in RPBE, 14 runs (95 to 102 atoms): 166 to 576 s each on 32 vCPUs (AMD EPYC, Intel Xeon).", "r²SCAN+rVV10 relaxation of a molecule in VASP, with the learned potential PET-MAD choosing the steps, 2 runs (2 to 5 atoms): 112 to 335 s each on 8 vCPUs (AMD EPYC).", "r²SCAN+rVV10 single point of a molecule in VASP, after a rough start in RPBE, 2 runs (2 to 5 atoms): 94 to 136 s each on 8 vCPUs (AMD EPYC).", "relaxations with the learned potential PET-MAD and D3(BJ) (97 atoms): 327 s on 8 vCPUs (AMD EPYC).", "search for the step's paths with the learned potential PET-MAD and D3(BJ) (102 atoms): 1,866 s on 16 vCPUs (AMD EPYC).", "starts for a second search with the learned potential PET-MAD and D3(BJ) (102 atoms): 390 s on 8 vCPUs (AMD EPYC).", "searches for saddles and their ends with a learned potential, and not DFT (102 atoms): 255 s on one shared H100.", "r²SCAN+rVV10 relaxation in VASP, with the learned potential PET-MAD choosing the steps, 9 runs (97 to 102 atoms): 179 to 607 s each on 32 vCPUs (AMD EPYC).", "r²SCAN+rVV10 search for saddles and their ends in VASP, with the learned potential PET-MAD choosing the steps (102 atoms): 10,692 s on 32 vCPUs (AMD EPYC).", "first guesses at the step's saddles with the learned potential PET-MAD and D3(BJ) (102 atoms): 315 s on 16 vCPUs (Intel Xeon).", "relaxations with a learned potential, and not DFT (102 atoms): 28 s on one shared H100.", "checks of the proposed structures with the learned potential PET-MAD and D3(BJ) (102 atoms): 36 s on 8 vCPUs (AMD EPYC).", "rev-vdW-DF2 single point of a molecule in VASP, after a rough start in RPBE (5 atoms): 41 s on 8 vCPUs (AMD EPYC).", "RPBE single point of a molecule in VASP, after a rough start in RPBE (5 atoms): 19 s on 8 vCPUs (AMD EPYC).", "HSE06-D3(BJ) single point of a molecule in VASP, after a rough start in RPBE (5 atoms): 29 s on 8 vCPUs (AMD EPYC).", "rev-vdW-DF2 single point in VASP, after a rough start in RPBE, 4 runs (97 to 102 atoms): 138 to 452 s each on 16 vCPUs (AMD EPYC).", "RPBE single point in VASP, after a rough start in RPBE, 4 runs (97 to 102 atoms): 85 to 385 s each on 16 vCPUs (AMD EPYC, Intel Xeon).", "HSE06-D3(BJ) single point in VASP, after a rough start in RPBE, 4 runs (97 to 102 atoms): 155 to 1,055 s each on 32 vCPUs (AMD EPYC).", "r²SCAN+rVV10 force constants by finite differences in VASP, 4 runs (97 to 102 atoms): 1,908 to 4,820 s each on 32 vCPUs (AMD EPYC, Intel Xeon).", "r²SCAN+rVV10 force constants by finite differences in VASP (5 atoms): 697 s on 8 vCPUs (AMD EPYC)."]}